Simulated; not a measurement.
{"subject": "Diffusion of Al in place of Si, with one Si vacancy, along the coincidence interface of Si-terminated CoSi2(111) with β-Si3N4(0001)", "series": ["Vacancies, alone or with a guest, diffusing along the coincidence interface of Si-terminated CoSi2(111) with β-Si3N4(0001), in which the moving element changes", "Diffusion of Al in place of Si, with one Si vacancy, along interfaces of CoSi2 (fluorite), in which the liner or cap changes"], "method": "Plane-wave PAW r²SCAN, at a cutoff of 510 eV, with no spin–orbit coupling, zero-point energy, tunnelling or entropy. The periodic cell has 116 sites and one defect, 7.5 Å from its images. Its size is fixed, as are the atoms at its second interface, 15.3 Å away through the CoSi2 and 12.0 Å on the other side. The perfect crystal's cell has 96 sites, and meshes that are about as dense. A learned potential proposed the defect's forms and the hops between them, some of several atoms at once, from 4.5 Å into the CoSi2, where heights are negative, to 1.0 Å beyond the interface. Any Si site of the Si3N4 in that zone counted as the wire's do. The guest wasn't tried on the other sites of the Si3N4 or inside that, where it may lie lower. An optimiser of ours then relaxed on r²SCAN's forces the forms that might be lowest, and the forms and saddles of the lowest routes, aiming at 0.03 eV/Å, on 6 k-points and with a Gaussian smearing of 0.25 eV. Those runs had no spin. It passed by those of the host's hops that the potential, corrected by the case's DFT results, put about 0.3 eV or more under their route's top. Hops in which atoms pass from site to site in a ring round the cell, or that take an antisite about half its width from the rest of the defect, were left out. Each relaxed hop was traced from end to end, in steps that move no atom by more than about 1 Å, so a short one may have no points but its ends and its top. No frequencies were calculated. Each energy is a single point on 42 k-points, with a search for lower electronic states, extrapolated from a smearing of 0.15 eV. There the program solves a few k-points and interpolates to the rest, and the search's trials take a coarser mesh. The other methods are such single points on r²SCAN's deciding structures, on 42 k-points, scaled to their own volume of CoSi2: PBEsol (480 eV, lengths × 0.9993) and RPBE (480 eV, lengths × 1.0144). Lengths, charges and moments are r²SCAN's. A route is a chain of hops that carries Al on without end, at least partly along the named direction, and its migration barrier is its highest point over that defect's lowest form. A guest and its vacancy or extra atom travel together, within about half the cell's width, so routes on which they part are left out. The perfect crystal's search was also given the hops of a route that a separate search of ours had found. Of the host's atoms only Si was sent from site to site, so forms and routes with antisites weren't sought, though any that turned up count. They could raise or lower the barrier. Each migration barrier counts from the lowest state in its own cell, so where the interface binds the mover it can have a higher one than the crystal and still carry more.", "known_errors": "In random cases without a gap, a second search, twice as hard and on another potential, changed the easiest direction's value by 0.03 eV on average (2% of the mean value), and by over 0.1 eV in 4 of 32, and the other direction's by 0.02 eV on average (1% of the mean value), and by over 0.1 eV in 3 of 32. In tests, mostly of metals' grain boundaries, a new search in a cell of about twice the area changed the easiest direction's value by 0.15 eV on average (8% of the mean value), and by over 0.1 eV in 7 of 12, and the other direction's by 0.13 eV on average (6% of the mean value), and by over 0.1 eV in 3 of 11. One ordered boundary or interface at 0 K isn't a real one, which is more disordered and has many routes. ", "lab_check": "This sort missed its lab check, of activation energies along wires' interfaces. Differences between liners or caps were off by 0.39 eV, or 128% of their measured size. Real liners and caps are often amorphous, and ours are crystals.", "clean_interface": {"method": "r²SCAN", "surface_cells_of_wire_and_partner": [4, 1], "angle_between_their_shortest_lattice_vectors_deg": 0.0, "wire_strain_percent": 0, "partner_principal_strains_percent": [-1.2, -1.2], "wire_thickness_A": 15.3, "partner_thickness_A": 11.9, "wire_atoms_in_a_full_layer": 12, "wire_atoms_added_at_the_interface": 0, "wires_outer_layers": [{"atoms": 12, "spacing_from_the_partners_first_layer_A": 2.38}], "pairs_across_the_interface": {"Co-N": {"shortest_A": 2.93}, "Co-Si": {"shortest_A": 2.3, "within_2.84_A": {"pairs_per_nm2": 6.1, "mean_A": 2.3}}, "Si-N": {"shortest_A": 1.77, "within_2.18_A": {"pairs_per_nm2": 8.2, "mean_A": 1.8}}, "Si-Si": {"shortest_A": 2.6, "within_2.66_A": {"pairs_per_nm2": 6.1, "mean_A": 2.6}}}, "a_layer_of_the_wire": "It has 3 planes, over which its values are means. The outermost plane is 1.64 Å from the partner's first layer.", "work_of_parting_one_layer_within_the_wire_J_m2": 3.13, "found_by": "learned potentials' searches over translations and the number of the wire's formula units, with the lowest forms relaxed in r²SCAN. The orientation and termination were chosen, and the interface was kept sharp."}, "doubts": ["Some of these results are doubtful; see the notes after them."], "in_the_perfect_crystal": [{"defect": "Al in place of Si, with one Si vacancy", "searched": {"PET-MAD": {"starts": 109, "forms": 20, "paths": 55}, "r²SCAN": {"forms": 8, "paths": 6, "further_tops_looked_at": 2}}, "forms": [{"form": "A", "Al": {"neighbours_A": {"Co": [2.38, 2.38, 2.39, 2.45], "Si": [2.61, 2.61, 2.62, 2.69, 2.7, 2.7]}, "next_atom_beyond_those_A": 3.68, "Voronoi_volume_A3": 14.1, "from_the_nearest_Si_site_A": 0.1, "Bader_charge_e": 2.21}, "emptiest_Si_site_before_it_was_emptied": {"neighbours_A": {"Co": [2.3, 2.3, 2.3, 2.3], "Si": [2.66, 2.66, 2.66, 2.66, 2.66, 2.66]}, "next_atom_beyond_those_A": 3.76, "Voronoi_volume_A3": 13.5}, "nearest_atom_to_that_site_now_A": 2.05, "Al_to_that_A": 4.5, "over_the_lowest_form_eV": {"r²SCAN": 0.0}}, {"form": "B", "Al": {"neighbours_A": {"Co": [2.36, 2.36, 2.36, 2.37], "Si": [2.65, 2.65, 2.65, 2.65, 2.66]}, "next_atom_beyond_those_A": 3.71, "Voronoi_volume_A3": 14.7, "from_the_nearest_Si_site_A": 0.0, "Bader_charge_e": 2.09}, "emptiest_Si_site_before_it_was_emptied": {"neighbours_A": {"Co": [2.3, 2.3, 2.3, 2.3], "Si": [2.66, 2.66, 2.66, 2.66, 2.66, 2.66]}, "next_atom_beyond_those_A": 3.76, "Voronoi_volume_A3": 13.5}, "nearest_atom_to_that_site_now_A": 2.15, "Al_to_that_A": 2.66, "over_the_lowest_form_eV": {"r²SCAN": 0.29}}, {"form": "C", "Al": {"neighbours_A": {"Co": [2.37, 2.37, 2.37], "Si": [2.6, 2.61, 2.64, 2.7, 2.71, 2.72]}, "next_atom_beyond_those_A": 3.65, "Voronoi_volume_A3": 15.3, "from_the_nearest_Si_site_A": 0.1, "Bader_charge_e": 2.09}, "emptiest_Si_site_before_it_was_emptied": {"neighbours_A": {"Co": [2.3, 2.3, 2.3, 2.3], "Si": [2.66, 2.66, 2.66, 2.66, 2.66, 2.66]}, "next_atom_beyond_those_A": 3.76, "Voronoi_volume_A3": 13.5}, "nearest_atom_to_that_site_now_A": 2.11, "Al_to_that_A": 4.5, "host_atoms_well_off_their_sites": 1, "over_the_lowest_form_eV": {"r²SCAN": 0.63}}], "main_hops": [{"hop": 1, "between_forms": ["B", "B"], "atoms_that_move_A": [["Al", 2.66]], "Al_at_the_top": {"neighbours_A": {"Co": [2.18, 2.18]}, "next_atom_beyond_those_A": 2.99, "Voronoi_volume_A3": 16.8, "Bader_charge_e": 1.84}, "top_over_its_two_ends_eV": {"r²SCAN": [1.14, 1.14]}, "top_over_the_lowest_form_eV": {"r²SCAN": 1.43}}, {"hop": 2, "between_forms": ["B", "one that isn't listed"], "atoms_that_move_A": [["Co", 2.51]], "Co_at_the_top": {"neighbours_A": {"Si": [2.15, 2.16, 2.2]}, "next_atom_beyond_those_A": 2.69, "Voronoi_volume_A3": 14.3, "Bader_charge_e": -0.57, "moment_muB": 1.14}, "top_over_the_lowest_form_eV": {"r²SCAN": 1.73}}, {"hop": 3, "between_forms": ["A", "C"], "atoms_that_move_A": [["Co", 2.51]], "Co_at_the_top": {"neighbours_A": {"Si": [2.16, 2.16, 2.19]}, "next_atom_beyond_those_A": 2.72, "Voronoi_volume_A3": 14.9, "Bader_charge_e": -0.42, "moment_muB": 1.16}, "top_over_its_two_ends_eV": {"r²SCAN": [1.78, 1.15]}, "top_over_the_lowest_form_eV": {"r²SCAN": 1.78}}], "lowest_route_in_any_direction": {"hops_in_a_repeat": 26, "repeat_A": 3.76, "highest_hop": 3, "migration_barrier_eV": {"r²SCAN": 1.78, "PBEsol": 1.73, "RPBE": 1.62}}}], "at_the_interface": [{"defect": "Al in place of Si, with one Si vacancy", "searched": {"PET-MAD": {"starts": 449, "forms": 128, "paths": 241}, "r²SCAN": {"forms": 23, "paths": 12, "further_tops_looked_at": 16}}, "forms": [{"form": "A", "Al": {"height_A": -0.88, "neighbours_A": {"N": [1.85]}, "next_atom_beyond_those_A": 2.45, "Voronoi_volume_A3": 16.6, "from_the_nearest_Si_site_A": 0.31, "Bader_charge_e": 2.03}, "emptiest_Si_site_before_it_was_emptied": {"height_A": -2.34, "neighbours_A": {"Co": [2.26, 2.27, 2.28, 2.42], "Si": [2.45, 2.51, 2.55, 2.7, 2.73]}, "next_atom_beyond_those_A": 2.97, "Voronoi_volume_A3": 13.2}, "nearest_atom_to_that_site_now_A": 2.07, "Al_to_that_A": 2.15, "over_the_lowest_form_eV": {"r²SCAN": 0.0}}, {"form": "B", "Al": {"height_A": 0.79, "neighbours_A": {"N": [1.81, 1.82, 1.89]}, "next_atom_beyond_those_A": 2.53, "Voronoi_volume_A3": 11.2, "from_the_nearest_Si_site_A": 0.18, "Bader_charge_e": 2.44}, "emptiest_Si_site_before_it_was_emptied": {"height_A": -2.34, "neighbours_A": {"Co": [2.26, 2.27, 2.28, 2.42], "Si": [2.45, 2.51, 2.55, 2.7, 2.73]}, "next_atom_beyond_those_A": 2.97, "Voronoi_volume_A3": 13.2}, "nearest_atom_to_that_site_now_A": 2.04, "Al_to_that_A": 3.63, "over_the_lowest_form_eV": {"r²SCAN": 0.04}}, {"form": "C", "Al": {"height_A": -0.7, "neighbours_A": {"N": [1.85]}, "next_atom_beyond_those_A": 2.34, "Voronoi_volume_A3": 14.5, "from_the_nearest_Si_site_A": 0.22, "Bader_charge_e": 2.2}, "emptiest_Si_site_before_it_was_emptied": {"height_A": -3.93, "neighbours_A": {"Co": [2.26, 2.28, 2.28, 2.28], "Si": [2.62, 2.62, 2.62, 2.7, 2.7, 2.7]}, "next_atom_beyond_those_A": 3.69, "Voronoi_volume_A3": 13.3}, "nearest_atom_to_that_site_now_A": 1.88, "Al_to_that_A": 3.79, "over_the_lowest_form_eV": {"r²SCAN": 0.09}}, {"form": "D", "Al": {"height_A": -3.86, "neighbours_A": {"Co": [2.33, 2.35, 2.36, 2.37], "Si": [2.64, 2.65, 2.66, 2.66, 2.67, 2.68]}, "next_atom_beyond_those_A": 3.67, "Voronoi_volume_A3": 13.8, "from_the_nearest_Si_site_A": 0.07, "Bader_charge_e": 2.19}, "emptiest_Si_site_before_it_was_emptied": {"height_A": -3.83, "neighbours_A": {"Co": [2.29, 2.31, 2.31, 2.35], "Si": [2.55, 2.61, 2.67, 2.68, 2.72, 2.73]}, "next_atom_beyond_those_A": 3.51, "Voronoi_volume_A3": 13.5}, "nearest_atom_to_that_site_now_A": 2.16, "Al_to_that_A": 3.68, "over_the_lowest_form_eV": {"r²SCAN": 0.88}}, {"form": "E", "Al": {"height_A": -3.29, "neighbours_A": {"Si": [2.34, 2.41, 2.57, 2.6, 2.64, 2.7], "Co": [2.41, 2.43, 2.49, 2.49, 2.54]}, "next_atom_beyond_those_A": 3.33, "Voronoi_volume_A3": 12.5, "from_the_nearest_Si_site_A": 1.96, "Bader_charge_e": 2.19}, "emptiest_Si_site_before_it_was_emptied": {"height_A": -3.93, "neighbours_A": {"Co": [2.26, 2.28, 2.28, 2.28], "Si": [2.62, 2.62, 2.62, 2.7, 2.7, 2.7]}, "next_atom_beyond_those_A": 3.69, "Voronoi_volume_A3": 13.3}, "nearest_atom_to_that_site_now_A": 2.04, "Al_to_that_A": 2.22, "over_the_lowest_form_eV": {"r²SCAN": 2.04}}], "main_hops": [{"hop": 1, "between_forms": ["one that isn't listed", "one that isn't listed"], "atoms_that_move_A": [["Al", 2.44], ["Si", 1.1]], "Al_at_the_top": {"height_A": -2.52, "neighbours_A": {"Co": [2.21, 2.22, 2.5], "Si": [2.46, 2.5, 2.54]}, "next_atom_beyond_those_A": 2.84, "Voronoi_volume_A3": 14.6, "Bader_charge_e": 2.06}, "top_over_the_lowest_form_eV": {"r²SCAN": 2.6}}, {"hop": 2, "between_forms": ["E", "D"], "atoms_that_move_A": [["Al", 2.18]], "Al_at_the_top": {"height_A": -3.52, "neighbours_A": {"Co": [2.27, 2.27, 2.31], "Si": [2.32, 2.36, 2.43]}, "next_atom_beyond_those_A": 2.93, "Voronoi_volume_A3": 13.6, "Bader_charge_e": 2.14}, "top_over_its_two_ends_eV": {"r²SCAN": [0.6, 1.75]}, "top_over_the_lowest_form_eV": {"r²SCAN": 2.63}}], "lowest_route_along_[-101]": {"hops_in_a_repeat": 27, "repeat_A": {"[-101]": 7.52, "[1-21]": 0.0}, "highest_hop": 2, "migration_barrier_eV": {"r²SCAN": 2.63, "PBEsol": 2.58, "RPBE": 2.27}}, "lowest_route_along_[1-21]": {"hops_in_a_repeat": 27, "repeat_A": {"[-101]": 3.76, "[1-21]": 6.51}, "highest_hop": 2, "migration_barrier_eV": {"r²SCAN": 2.63, "PBEsol": 2.58, "RPBE": 2.27}}}], "result": {"in the perfect crystal": {"migration_barrier_eV": {"r²SCAN": 1.78, "PBEsol": 1.73, "RPBE": 1.62}}, "along [-101]": {"migration_barrier_eV": {"r²SCAN": 2.63, "PBEsol": 2.58, "RPBE": 2.27}}, "along [1-21]": {"migration_barrier_eV": {"r²SCAN": 2.63, "PBEsol": 2.58, "RPBE": 2.27}}, "segregation_energy_eV_negative_if_bound": {"r²SCAN": -0.87, "PBEsol": -0.81, "RPBE": -0.67}, "easiest_top_over_the_lowest_state_in_the_perfect_crystal_eV": {"r²SCAN": 1.76, "PBEsol": 1.77, "RPBE": 1.59}, "easiest_direction_less_the_perfect_crystal_eV": {"r²SCAN": 0.85, "PBEsol": 0.85, "RPBE": 0.64}, "agreement": "The methods agree on the sign. In r²SCAN, PBEsol and RPBE the migration barrier is higher along the interface. They span 0.21 eV, or 25% of the largest.", "with_the_segregation_energy_counted": {"about": "That difference plus the segregation energy is the change in the activation energy of the flux that this defect carries, while it's dilute and in equilibrium with the perfect crystal. A strongly bound one soon fills its sites, and then gains less. Another defect may carry more.", "easiest_direction_less_the_perfect_crystal_eV": {"r²SCAN": -0.02, "PBEsol": 0.03, "RPBE": -0.03}, "agreement": "In r²SCAN, PBEsol and RPBE the difference is within 0.05 eV of zero."}, "log10_rates": {"about": "The common logarithm of (kT/h) exp(−E/kT), per second, with that migration barrier as E. The prefactor is assumed, and entropies and correlation are left out, so it may be off by a few powers of ten. It's for a defect that is already there.", "at_100_C": {"easiest direction": {"r²SCAN": -22.6, "PBEsol": -22.0, "RPBE": -17.8, "spread": 4.8}, "perfect crystal": {"r²SCAN": -11.2, "PBEsol": -10.5, "RPBE": -9.0, "spread": 2.2}}, "at_400_C": {"easiest direction": {"r²SCAN": -6.5, "PBEsol": -6.2, "RPBE": -3.8, "spread": 2.7}, "perfect crystal": {"r²SCAN": -0.2, "PBEsol": 0.2, "RPBE": 1.0, "spread": 1.2}}}}, "structures": {"of": "Al in place of Si, with one Si vacancy, at the interface, relaxed in r²SCAN", "cell_A": [[7.5171, 0.0, 0.0], [-3.7586, 6.51, 0.0], [3.7586, -2.17, 27.2728]], "interface_at_z_A": 13.64, "symbols": "Co Co Co Co N N N N N N N N Si Si Si Si Si Si Si Si Si Si Si Si Si Si Co Co Co Co Co Co Co Co Co Co Co Co Co Co Co Co N N N N N N N N N N N N N N N N N N N N N N N N Si Si Si Si Si Si Si Si Si Si Si Si Si Si Si Si Si Si Si Si Si Si Si Si Si Si Si Si Si Si Si Si Si Si Si Si Si Si Si Si Si Si Si Si Si Si Si Si Al", "lowest_form_A": [[-0.0, 4.34, 27.21], [9.51, 0.84, 27.04], [7.25, -2.15, 27.04], [5.78, 1.31, 27.04], [-0.0, 4.34, 23.22], [6.12, 1.93, 23.26], [2.78, 4.34, 23.26], [2.37, 0.25, 23.26], [3.76, 2.17, 24.77], [8.94, -1.88, 24.66], [8.43, 2.18, 24.66], [5.17, -0.29, 24.66], [5.54, -0.91, 26.28], [3.76, 2.17, 26.64], [9.3, -1.26, 26.28], [7.71, 2.17, 26.28], [0.17, 2.18, 0.62], [-1.96, 5.28, 0.62], [3.76, 2.17, 0.52], [1.78, 5.57, 0.62], [7.67, 2.65, 23.22], [5.14, -1.19, 23.22], [9.73, -1.46, 23.22], [3.59, 3.98, 24.78], [2.27, 1.12, 24.78], [5.4, 1.41, 24.78], [-1.91, 5.35, 2.9], [0.04, 2.15, 2.87], [1.83, 5.43, 2.88], [3.74, 2.14, 2.88], [-0.02, 4.27, 6.0], [1.84, 1.05, 5.98], [3.71, 4.28, 6.0], [5.6, 1.03, 5.94], [1.86, 3.2, 9.17], [3.65, -0.08, 9.0], [5.62, 3.12, 9.04], [7.45, -0.06, 9.02], [3.96, 1.88, 11.99], [5.42, -0.58, 12.15], [0.46, 2.22, 12.1], [5.47, 5.17, 12.07], [-0.01, 4.4, 14.38], [6.2, 1.95, 14.53], [2.75, 4.32, 14.51], [2.33, 0.29, 14.51], [3.79, 2.19, 15.91], [5.13, 4.6, 15.9], [1.02, 2.22, 15.93], [5.16, -0.2, 15.91], [0.0, 4.37, 17.35], [6.16, 1.96, 17.4], [2.78, 4.37, 17.4], [2.37, 0.25, 17.39], [3.77, 2.19, 18.86], [5.13, 4.59, 18.83], [1.0, 2.17, 18.85], [5.16, -0.2, 18.84], [0.0, 4.35, 20.3], [6.15, 1.94, 20.33], [2.77, 4.36, 20.32], [2.37, 0.23, 20.32], [3.76, 2.18, 21.8], [5.13, 4.59, 21.77], [0.98, 2.16, 21.78], [5.16, -0.22, 21.77], [3.69, -0.01, 2.11], [1.91, 3.27, 2.11], [7.5, -0.03, 2.2], [5.63, 3.18, 2.11], [1.88, 1.03, 3.68], [-0.02, 4.31, 3.68], [5.63, 1.08, 3.65], [3.71, 4.31, 3.69], [1.84, 5.37, 5.19], [3.72, 2.13, 5.19], [-1.91, 5.37, 5.21], [-0.03, 2.12, 5.18], [3.72, -0.05, 6.7], [1.85, 3.2, 6.82], [7.48, -0.05, 6.72], [5.6, 3.19, 6.73], [3.72, 4.25, 8.3], [5.56, 0.98, 8.24], [-0.02, 4.25, 8.3], [1.81, 1.04, 8.27], [1.82, 5.42, 9.85], [3.74, 2.09, 9.76], [-1.99, 5.31, 9.75], [0.01, 2.08, 9.8], [5.76, 3.12, 11.29], [7.51, -0.02, 11.39], [3.47, -0.13, 11.21], [6.02, 1.34, 12.92], [0.09, 4.37, 12.5], [2.01, 0.86, 12.89], [0.26, 2.63, 14.42], [5.24, -1.07, 14.4], [5.83, 5.1, 14.36], [3.57, 3.89, 15.92], [2.4, 1.2, 15.95], [5.34, 1.51, 15.95], [0.21, 2.67, 17.38], [5.14, -1.13, 17.37], [5.94, 5.04, 17.36], [3.56, 3.89, 18.85], [2.39, 1.16, 18.86], [5.34, 1.51, 18.86], [7.72, 2.65, 20.31], [5.14, -1.13, 20.3], [9.7, -1.48, 20.3], [3.57, 3.88, 21.79], [2.38, 1.16, 21.79], [5.32, 1.49, 21.79], [3.32, 4.19, 12.76]], "top_of_the_easiest_route_A": [[-0.0, 4.34, 27.21], [9.51, 0.84, 27.04], [7.25, -2.15, 27.04], [5.78, 1.31, 27.04], [-0.0, 4.34, 23.22], [6.12, 1.93, 23.26], [2.78, 4.34, 23.26], [2.37, 0.25, 23.26], [3.76, 2.17, 24.77], [8.94, -1.88, 24.66], [8.43, 2.18, 24.66], [5.17, -0.29, 24.66], [5.54, -0.91, 26.28], [3.76, 2.17, 26.64], [9.3, -1.26, 26.28], [7.71, 2.17, 26.28], [0.17, 2.18, 0.62], [-1.96, 5.28, 0.62], [3.76, 2.17, 0.52], [1.78, 5.57, 0.62], [7.67, 2.65, 23.22], [5.14, -1.19, 23.22], [9.73, -1.46, 23.22], [3.59, 3.98, 24.78], [2.27, 1.12, 24.78], [5.4, 1.41, 24.78], [-1.87, 5.31, 2.88], [0.08, 2.11, 2.86], [1.86, 5.39, 2.86], [3.76, 2.1, 2.86], [0.08, 4.19, 5.97], [1.89, 0.94, 6.01], [3.81, 4.23, 5.92], [5.65, 0.98, 5.84], [2.07, 3.07, 9.09], [3.68, -0.27, 9.01], [5.79, 3.13, 9.02], [7.35, -0.12, 9.15], [3.7, 2.19, 11.92], [5.44, -0.69, 12.12], [0.25, 2.24, 12.21], [5.43, 5.25, 12.2], [-0.02, 4.44, 14.43], [6.07, 2.0, 14.58], [2.8, 4.43, 14.52], [2.31, 0.36, 14.55], [3.72, 2.25, 15.97], [5.12, 4.65, 15.93], [0.95, 2.25, 15.95], [5.13, -0.16, 15.94], [-0.02, 4.4, 17.38], [6.12, 1.99, 17.44], [2.75, 4.42, 17.41], [2.34, 0.28, 17.42], [3.74, 2.22, 18.89], [5.11, 4.62, 18.85], [0.97, 2.2, 18.86], [5.14, -0.17, 18.86], [-0.02, 4.37, 20.31], [6.13, 1.96, 20.35], [2.75, 4.38, 20.34], [2.35, 0.25, 20.33], [3.75, 2.18, 21.81], [5.12, 4.6, 21.77], [0.98, 2.17, 21.78], [5.15, -0.21, 21.78], [3.72, -0.04, 2.11], [1.93, 3.23, 2.1], [7.54, -0.07, 2.19], [5.66, 3.15, 2.1], [1.91, 0.98, 3.68], [0.03, 4.26, 3.66], [5.67, 1.04, 3.6], [3.75, 4.27, 3.64], [1.92, 5.31, 5.15], [3.76, 2.06, 5.16], [-1.82, 5.29, 5.18], [0.04, 2.05, 5.16], [3.78, -0.14, 6.69], [1.98, 3.11, 6.75], [7.52, -0.14, 6.75], [5.69, 3.14, 6.7], [3.84, 4.2, 8.2], [5.63, 0.91, 8.01], [0.19, 4.1, 8.26], [1.84, 0.9, 8.3], [-2.02, 5.28, 9.84], [0.16, 2.08, 9.9], [5.75, 3.23, 11.35], [7.49, 0.08, 11.5], [1.92, 3.53, 11.29], [3.36, -0.07, 11.33], [3.51, 4.37, 12.89], [5.68, 1.4, 12.97], [-0.0, 4.41, 12.57], [1.96, 1.03, 12.95], [0.14, 2.62, 14.45], [5.22, -1.02, 14.41], [5.84, 5.18, 14.43], [3.56, 3.94, 15.96], [2.34, 1.26, 15.99], [5.27, 1.54, 16.0], [0.16, 2.7, 17.41], [5.11, -1.09, 17.39], [5.92, 5.09, 17.39], [3.54, 3.92, 18.87], [2.37, 1.19, 18.89], [5.31, 1.54, 18.89], [7.7, 2.67, 20.33], [5.12, -1.12, 20.32], [9.69, -1.46, 20.31], [3.56, 3.89, 21.79], [2.37, 1.17, 21.8], [5.31, 1.5, 21.8], [1.04, 7.87, 10.12]]}, "notes_on_the_results": {"doubts": ["For Al in place of Si, with one Si vacancy, in the perfect crystal: the final single point at its highest point in any direction is magnetic, which lowers it by 0.07 eV in r²SCAN, and it wasn't relaxed in that state.", "This cell is only 7.5 Å wide, so its energies depend on the coverage. "]}, "run_times": ["search for forms and paths on the learned potential PET-MAD, 2 runs (95 to 115 atoms): 27 to 7,330 s each on 16 vCPUs (AMD EPYC 9755).", "r²SCAN relaxations of forms, paths and saddles in the DFT code, 19 runs (95 to 115 atoms): 10 to 176 s each on one H100.", "force constants on the learned potential PET-MAD, from which DFT's optimiser starts, 16 runs (95 to 115 atoms): 38 to 343 s each on 8 vCPUs (AMD EPYC, AMD EPYC 9755).", "search for forms and paths on the learned potential PET-MAD, 14 runs (95 to 115 atoms): 1 to 885 s each on 8 vCPUs (AMD EPYC, AMD EPYC 9755, Intel Xeon).", "r²SCAN single point, with a search for lower electronic states, in the DFT code, 13 runs (95 to 116 atoms): 340 to 1,830 s each on 8 vCPUs (AMD EPYC, AMD EPYC 9755).", "PBEsol stresses of the perfect crystal, for its lattice, in the DFT code (3 atoms): 6 s on 16 vCPUs (AMD EPYC).", "PBEsol single point, with a search for lower electronic states, in the DFT code, 9 runs (95 to 116 atoms): 219 to 595 s each on 8 vCPUs (AMD EPYC, AMD EPYC 9755).", "RPBE stresses of the perfect crystal, for its lattice, in the DFT code (3 atoms): 6 s on 16 vCPUs (AMD EPYC).", "RPBE single point, with a search for lower electronic states, in the DFT code, 9 runs (95 to 116 atoms): 174 to 697 s each on 8 vCPUs (AMD EPYC, AMD EPYC 9755).", "r²SCAN relaxations of forms, paths and saddles in the DFT code, 5 runs (95 atoms): 227 to 1,019 s each on 8 vCPUs (AMD EPYC, AMD EPYC 9755, Intel Xeon Platinum 8259CL).", "r²SCAN single point, with a search for lower electronic states, in the DFT code, in which at least one calculation stopped for want of memory, 2 runs (95 atoms): 869 to 1,014 s each on 8 vCPUs (AMD EPYC 9755).", "r²SCAN single point, with a search for lower electronic states, in the DFT code, 2 runs (95 atoms): 35 to 49 s each on one H100."]}